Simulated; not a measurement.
{"formula": "Ba2Pt6GeSi", "space_group": "C2/m", "property": "optical response and colour of a metal", "method": {"name": "r²SCAN", "program": "dft", "known_error": "In our tests on 21 metals, its reflectance near 633 nm missed the measured one by 4 percentage points in the median, but by 19 to 28 in copper, TiN and AuAl₂, and in an earlier test by 38 in VN."}, "notes": ["The spectrum is that of independent particles, without local fields or spin–orbit coupling. The free electrons' damping isn't calculated, but taken as 0.1 eV. The transitions between bands are smeared by 0.1 eV, and their lifetimes, which would smooth peaks and dips, are left out.", "A reflectance is a flat surface's at normal incidence, and the colour is that of its mirror reflection in daylight. They and ε are means over polarisations. The film is free-standing and has that mean ε, and the sunlight is AM1.5G. The sphere is far smaller than the wavelength, and a value for a range is a mean over photon energy.", "The lowest plasmon is taken as the first energy at which ε₁ rises through zero with an ε₂ under 2, or under 5 if that zero is sharp. The strongest peak of energy loss can lie far higher. Over 8 eV ε₁ often grazes zero, so the plasmon can be many eV wide, and another zero could have counted. Its energy hasn't been tested against measurement."], "values": {"unscreened_plasma_energy_of_free_electrons_eV": 3.42, "least_unscreened_plasma_energy_over_polarisations_eV": 2.93, "polarisation_of_plasmon_and_onset": "in the direction in which the crystal conducts best", "lowest_plasmon_eV": 11.96, "interband_onset_eV": null, "reflectance_percent": {"450 nm": 53, "550 nm": 53, "633 nm": 53, "650 nm": 53}, "permittivity_at_633_nm": {"ε1": 2.6, "ε2": 22}, "interband_ε2": {"0.5 eV": 45, "0.75 eV": 39, "1 eV": 23, "1.25 eV": 19, "1.5 eV": 21, "2 eV": 21, "3 eV": 13, "5 eV": 5.0}, "colour_CIELAB": {"L*": 78, "a*": 0, "b*": 0, "C*": 0}, "sunlight_absorbed_by_an_opaque_piece_percent": 45, "daylight_through_a_10_nm_film_percent": 23, "width_of_hyperbolic_range_eV": 0.0, "absorption_of_a_small_sphere_in_water_um2_per_um3": {"400 to 700 nm": 15, "700 to 1350 nm": 5.9}, "mean_interband_ε2_from_800_to_2500_nm": 29}, "structure": {"cell": {"a": 12.199, "b": 5.698, "c": 7.97, "beta": 129.52}, "sites": [["Ba", "4i", 0.2544, 0, 0.8236], ["Pt", "4i", 0.2517, 0, 0.3551], ["Pt", "8j", 0.039, 0.2486, 0.2968], ["Ge", "2a", 0, 0, 0], ["Si", "2d", 0, 0.5, 0.5]], "relaxed_in": "r²SCAN", "starting_structure": "a calculated one from the Alexandria database"}, "ground_state": {"method": "r²SCAN", "program": "dft", "energy_above_hull_meV_per_atom": 25, "magnetic_order": "none"}, "notes_on_the_results": {"notes": ["The free electrons' plasma energy is 3.42 eV (3.7 along b, 3.5 perpendicular to the bc plane and 2.9 along c). The plasmon is given for light polarised in the direction in which the crystal conducts best. That polarisation's ε₁ first rises through zero at 0.88 eV, but with an ε₂ of 21 that is too damped to count as a plasmon. The lowest zero that is sharp, or has little loss, is the plasmon at 11.96 eV.", "For light polarised in the direction in which the crystal conducts best, the ε₂ of the transitions between bands is already over 1 at 0.3 eV, the lowest energy that is looked at, so no onset is given. A clear window, in which it stays under 1 just above the plasmon, is looked for only where the plasmon lies under 5 eV.", "At 633 nm, depending on the polarisation, the reflectance runs from 52 to 55%, a contrast of 3 points.", "The absorption of a small sphere of it in water has no strong, clear peak between 0.5 and 5 eV, but rises to 69 μm² per μm³ by 5 eV. The sphere's plasmon needs ε₁ near −3.5 and a small ε₂.", "From 5.18 eV to 6.07 eV, ε₁ is negative for one polarisation and positive for another, and that is the widest of several such stretches. But to count as hyperbolic it has to be larger in size than ε₂ in both, and no such range is 0.05 eV wide. Within that stretch it comes nearest at 5.84 eV, where ε is −0.43 + 4.6i along b and 1.1 + 4.6i nearly perpendicular to the bc plane."]}, "run_times": {"this_property": ["r²SCAN single point with independent-particle optics (10 atoms, 288 k-points, 144-point k-mesh for the optics, 175 bands, k·p interpolation between the k-points): 48 s on 16 vCPUs (AMD EPYC)."]}}